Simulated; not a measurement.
{"formula": "Na4Np3PuS8", "space_group": "R-3m", "property": "Bader charges", "method": {"name": "r²SCAN, with Bader's analysis of the density", "program": "our DFT code", "known_error": "In our tests on over 100 crystals, our DFT code's and VASP's mean charges of an element differed by 0.01 e in the median, and by about 0.3 e at most, in perchlorates, where our DFT code's match a calculation with all the electrons."}, "notes": ["A Bader charge is not an oxidation state: in a salt it's usually smaller, and in an alloy it also counts how the atoms share the space.", "Our own script averages the atoms' charges, and gives any maximum of the density on a bond between two like atoms of a non-metal or metalloid to those atoms.", "The values leave out spin–orbit coupling.", "The remaining notes are on the crystal's structure and ground state.", "A partly filled 5f shell has several states in r²SCAN, and a calculation can end in one that is up to 0.1 eV per atom above the lowest, with another gap and another ranking of the magnetic orders.", "The ground state's moments on neptunium and plutonium are the spins alone, without the orbital moments that spin–orbit coupling brings. The real moments on neptunium and plutonium, and their order, may be quite different, or they may vanish.", "r²SCAN puts the filled 5f levels of neptunium and plutonium too high and the empty ones too low, so the real gap may be much wider than r²SCAN's.", "The ground state's two gaps alone don't show whether spin–orbit coupling has inverted the bands.", "With spin–orbit coupling a gap in r²SCAN is usually too narrow, unless the bands are inverted, so it needn't be nearer the real one than the gap without.", "r²SCAN can choose the wrong magnetic order, or give one to a crystal that really has none."], "structure": {"cell": {"a": 8.199, "c": 19.799}, "sites": [["Na", "3a", 0, 0, 0], ["Na", "9e", 0.5, 0, 0], ["Np", "9d", 0.5, 0, 0.5], ["Pu", "3b", 0, 0, 0.5], ["S", "6c", 0, 0, 0.2444], ["S", "18h", 0.1667, 0.8333, 0.0895]], "relaxed_in": "r²SCAN", "starting_structure": "a calculated one from the Alexandria database"}, "values": {"mean_charges_e": {"Na": 0.87, "Np": 1.88, "Pu": 1.79, "S": -1.36}, "mean_basin_volumes_Å3": {"Na": 9.6, "Np": 20.9, "Pu": 20.7, "S": 32.8}}, "ground_state": {"method": "r²SCAN", "program": "our DFT code", "energy_above_hull_meV_per_atom": 0, "magnetic_order": "ferromagnetic", "kind_of_order_is_decided_in_this_method": false}, "run_times": {"this_property": ["Our DFT code, r²SCAN single point with Bader charges (16 atoms, 120 k-points, spin-polarised): 4.5 min on 16 vCPUs (AMD EPYC)."]}}